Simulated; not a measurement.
{"material": "amorphous SiO₂/largely crystalline HfO₂ with an oxide layer of 50% Be and 50% V", "family": "dipole layers between amorphous silica and largely crystalline hafnia", "design": {"dopant": "V", "codopant": "Be", "share": 50}, "added_cations_1e14_per_cm2": {"Be": 3.63, "V": 3.63}, "method": "Learned potentials made this structure. NEP89 quenched the two films, and PET-MAD relaxed them, and then, with every mass set to 25 u, melted the middle of the stack at 5000 K, held it at 3200 K for 4.5 ps, cooled it to 1400 K in 9 ps and then to 100 K, and relaxed it. r²SCAN at 500 eV (PAW, Γ point, dipole correction) then relaxed it for up to 12 steps, towards 0.12 eV/Å. Atoms tagged 0 stayed where the potentials put them, and those tagged 2 moved as one body. The undoped stacks' and crystalline oxides' values were calculated beforehand in the DFT code, with the same PAW files. A threshold shift is the vacuum step of a blank, which is the same stack with a layer of HfO₂, less this stack's.", "check_against_measurements": "This method missed its check: for six elements, differences between mean shifts were 0.32 V off, where 0.25 was allowed and predicting no change gives 0.44. That supports a large change's direction, and not its size. The other quantities are unchecked. No measured shift was compared for Be. No measured shift was compared for V.", "limits": "There is no silicon channel, gate metal or fixed charge, and the layer was put at the interface by hand. The potentials have no explicit long-range electrostatics. PET-MAD's energies favour large dipoles more than r²SCAN's do, so it probably exaggerates differences between layers. The slab's free faces can set its gap. The melt's height is fixed by an assumed volume for each oxide, which the added thickness mostly repeats.", "note": "This is one small glass. Its step scatters from glass to glass by 0.6 to 1.2 V, depending on the layer, so only the mean of many is a prediction. A state's shares are as the DFT code divides it among the atoms, and another division would give other shares.", "zero_of_the_shifts": "The blank only adds HfO₂ to HfO₂, which should shift nothing, yet its vacuum step lies 0.26 ± 0.05 V from that of the stack with no layer, for an unknown cause. So the zero of these shifts is unsure by about that much, and those from the blank were mostly more negative than the measured ones.", "threshold_shift_of_all_cells_V": {"mean": 0.004, "standard_error": 0.084, "cells": 123, "mean_from_the_stack_with_no_layer": 0.261}, "r2SCAN": {"vacuum_step_hafnia_less_silica_eV": -1.458, "slab_gap_eV": 1.803, "highest_filled_state_shares": {"Si": 0.0, "O": 0.96, "Hf": 0.04, "V": 0.0, "Be": 0.0}, "lowest_empty_state_shares": {"Si": 0.02, "O": 0.28, "Hf": 0.0, "V": 0.7, "Be": 0.0}, "threshold_shift_V": -0.847, "largest_force_left_eV_per_angstrom": 0.108, "dopants": {"Be": {"effective_coordination_number": 3.37, "oxygen_bond_angstrom": 1.601, "share_of_its_oxygens_on_Si": 0.33, "share_of_its_oxygens_on_Hf": 0.58}, "V": {"effective_coordination_number": 3.88, "oxygen_bond_angstrom": 1.711, "share_of_its_oxygens_on_Si": 0.38, "share_of_its_oxygens_on_Hf": 0.44}}, "Si_O_Si_bridges": 40, "oxygens_on_one_Si": 16, "O_O_bonds": 0}, "structure_from_the_learned_potentials": {"cell_angstrom": [10.5, 10.5, 29.0], "elements": "Si O Si Si Si O O Si O O Si O O O O O Si O Si O O O O Si O Si Si O O O O Si O O O Si Si Si O O O Si Si Si Si O Si O O O O O O Si O O Si O O O O O O O O O Si O O Si O O Hf Hf O O O O Hf O Hf O O O O O O O Hf O O O O Hf Hf O O O Hf Hf O O Hf Hf O O O Hf O O O O O O O Hf Hf O Hf O O O O O O O O Hf O Hf O Hf Hf O O Hf O Hf O Hf O Hf Hf O O O O O O O O O O V Be O Be V V O Be Be O O V O", "tags": "0001010000011000011101010110001101000011101101101010110000110100111010112122212111221112112122221221222122112211222122111122111212112112212211111111111111111111111111", "positions_angstrom": [[4.517, 4.554, 6.252], [3.075, 4.313, 6.946], [4.161, 9.939, 6.27], [6.964, 8.227, 12.354], [8.043, 7.101, 6.335], [4.218, 0.763, 10.316], [4.951, 3.144, 5.596], [3.866, 0.668, 8.75], [1.1, 3.578, 8.612], [8.564, 9.489, 8.701], [5.426, 1.963, 6.613], [9.988, 10.194, 10.784], [8.328, 2.758, 12.703], [9.339, 2.092, 8.341], [1.422, 2.11, 6.505], [8.844, 5.83, 5.739], [1.598, 0.598, 7.086], [5.747, 9.324, 12.328], [3.18, 1.179, 11.489], [7.678, 0.782, 10.724], [9.036, 8.365, 6.397], [2.815, 8.452, 13.89], [6.899, 2.22, 7.179], [9.782, 2.732, 13.443], [2.257, 0.732, 8.564], [5.943, 5.58, 11.109], [8.491, 9.903, 10.277], [7.51, 6.721, 7.833], [4.508, 1.939, 7.967], [8.569, 0.456, 6.444], [0.551, 9.523, 13.088], [0.437, 0.182, 11.966], [5.689, 4.797, 7.359], [0.148, 1.575, 12.741], [2.621, 10.382, 6.05], [6.006, 6.187, 8.132], [9.541, 4.578, 6.454], [8.461, 1.982, 6.96], [0.597, 7.892, 15.179], [5.657, 6.253, 9.675], [7.9, 8.627, 11.09], [9.264, 9.726, 7.234], [0.109, 8.937, 18.797], [1.19, 8.214, 13.744], [1.624, 3.633, 7.06], [4.507, 4.964, 11.544], [7.605, 1.352, 12.255], [5.227, 0.574, 5.798], [6.339, 6.759, 12.154], [0.638, 4.596, 6.195], [3.061, 2.766, 11.649], [5.017, 7.252, 7.411], [8.305, 0.258, 13.214], [5.228, 0.11, 13.129], [9.304, 4.631, 8.088], [4.519, 5.859, 5.262], [5.155, 7.275, 5.784], [0.322, 10.137, 7.278], [7.672, 8.27, 13.825], [3.69, 0.497, 12.867], [6.736, 7.377, 5.4], [3.737, 3.926, 16.022], [4.384, 8.617, 5.363], [4.37, 9.854, 7.909], [7.329, 6.424, 17.954], [9.691, 3.582, 10.518], [3.099, 4.346, 11.917], [8.979, 3.137, 5.938], [1.807, 0.442, 11.193], [10.008, 3.449, 8.973], [2.158, 4.54, 18.845], [7.08, 4.487, 10.974], [3.748, 2.808, 22.218], [3.412, 8.859, 18.437], [8.992, 1.397, 21.733], [3.75, 1.436, 23.693], [2.001, 3.926, 21.916], [9.938, 10.386, 15.877], [0.25, 2.811, 22.214], [7.239, 2.421, 20.083], [5.467, 1.352, 19.58], [7.473, 8.693, 16.241], [5.497, 1.397, 21.732], [3.746, 6.696, 23.664], [8.803, 6.39, 15.584], [1.746, 2.454, 17.524], [3.763, 8.587, 16.432], [2.003, 9.182, 21.904], [5.706, 6.457, 19.54], [7.442, 3.696, 16.472], [7.249, 4.256, 23.737], [0.09, 5.245, 19.998], [3.745, 4.254, 23.739], [0.252, 8.066, 22.185], [5.497, 5.404, 23.302], [8.997, 3.923, 21.922], [5.505, 8.218, 18.397], [3.755, 9.492, 23.723], [9.002, 0.141, 23.31], [8.185, 10.21, 15.119], [5.497, 3.924, 21.926], [0.251, 4.256, 23.731], [7.252, 8.062, 22.189], [1.819, 6.28, 19.706], [0.248, 6.696, 23.656], [5.494, 6.651, 21.71], [4.704, 5.187, 18.492], [8.799, 6.153, 19.616], [5.506, 9.18, 21.907], [2.001, 6.656, 21.706], [10.47, 4.214, 13.251], [9.691, 2.488, 15.064], [7.246, 1.438, 23.694], [0.253, 9.493, 23.723], [0.251, 1.437, 23.684], [8.836, 1.378, 19.546], [3.753, 8.063, 22.186], [7.246, 6.696, 23.665], [0.178, 6.607, 16.595], [0.402, 7.926, 20.068], [7.221, 5.204, 20.104], [4.011, 2.725, 19.956], [8.993, 6.652, 21.707], [7.256, 9.493, 23.728], [5.362, 2.272, 17.694], [9.602, 7.902, 17.929], [10.446, 2.533, 20.038], [2.0, 5.404, 23.295], [3.592, 7.508, 19.966], [7.246, 2.81, 22.22], [1.71, 7.083, 17.881], [7.418, 8.848, 18.255], [8.998, 5.404, 23.297], [2.357, 0.127, 15.579], [9.455, 10.002, 19.179], [5.504, 0.142, 23.311], [2.005, 1.399, 21.731], [0.351, 3.676, 18.506], [9.001, 9.181, 21.905], [2.004, 0.142, 23.308], [7.426, 1.337, 16.011], [3.743, 3.517, 18.11], [0.758, 1.361, 16.148], [6.427, 6.186, 15.534], [7.068, 0.216, 18.795], [2.852, 4.709, 13.495], [9.573, 5.118, 17.73], [1.783, 4.988, 11.146], [4.118, 10.454, 19.182], [9.539, 2.179, 17.6], [6.061, 1.447, 12.763], [7.503, 7.841, 20.038], [1.205, 4.991, 15.886], [3.505, 9.523, 15.101], [7.534, 7.456, 15.152], [0.917, 6.905, 12.814], [8.56, 4.524, 10.968], [0.35, 5.454, 12.068], [2.387, 4.054, 15.048], [1.782, 2.509, 14.764], [6.482, 2.391, 16.675], [8.596, 2.485, 16.271], [9.427, 5.878, 11.359], [5.153, 10.188, 14.715], [7.572, 5.489, 16.49], [1.446, 9.65, 18.26]]}, "structure_after_r2SCAN": {"cell_angstrom": [10.5, 10.5, 29.0], "elements": "Si O Si Si Si O O Si O O Si O O O O O Si O Si O O O O Si O Si Si O O O O Si O O O Si Si Si O O O Si Si Si Si O Si O O O O O O Si O O Si O O O O O O O O O Si O O Si O O Hf Hf O O O O Hf O Hf O O O O O O O Hf O O O O Hf Hf O O O Hf Hf O O Hf Hf O O O Hf O O O O O O O Hf Hf O Hf O O O O O O O O Hf O Hf O Hf Hf O O Hf O Hf O Hf O Hf Hf O O O O O O O O O O V Be O Be V V O Be Be O O V O", "tags": "0001010000011000011101010110001101000011101101101010110000110100111010112122212111221112112122221221222122112211222122111122111212112112212211111111111111111111111111", "positions_angstrom": [[4.517, 4.554, 6.252], [3.075, 4.313, 6.946], [4.161, 9.939, 6.27], [6.98, 7.984, 12.405], [8.043, 7.101, 6.335], [4.237, 0.619, 10.31], [4.951, 3.144, 5.596], [3.866, 0.668, 8.75], [1.1, 3.578, 8.612], [8.564, 9.489, 8.701], [5.426, 1.963, 6.613], [10.016, 9.84, 10.888], [8.445, 2.471, 12.785], [9.339, 2.092, 8.341], [1.422, 2.11, 6.505], [8.844, 5.83, 5.739], [1.598, 0.598, 7.086], [5.805, 9.12, 12.474], [3.195, 0.912, 11.513], [7.757, 0.572, 10.83], [9.036, 8.365, 6.397], [2.947, 8.196, 14.026], [6.899, 2.22, 7.179], [9.893, 2.394, 13.523], [2.257, 0.732, 8.564], [5.971, 5.412, 11.077], [8.512, 9.691, 10.324], [7.51, 6.721, 7.833], [4.508, 1.939, 7.967], [8.569, 0.456, 6.444], [0.636, 9.113, 13.16], [0.507, -0.206, 12.051], [5.689, 4.797, 7.359], [0.209, 1.179, 12.848], [2.621, 10.382, 6.05], [6.006, 6.187, 8.132], [9.541, 4.578, 6.454], [8.461, 1.982, 6.96], [0.78, 7.551, 15.376], [5.688, 6.175, 9.684], [7.855, 8.407, 11.092], [9.264, 9.726, 7.234], [0.272, 8.33, 18.98], [1.329, 7.881, 13.924], [1.624, 3.633, 7.06], [4.589, 4.623, 11.408], [7.673, 1.088, 12.374], [5.227, 0.574, 5.798], [6.254, 6.562, 12.191], [0.638, 4.596, 6.195], [2.981, 2.494, 11.624], [5.017, 7.252, 7.411], [8.308, -0.052, 13.323], [5.279, -0.075, 13.232], [9.304, 4.631, 8.088], [4.519, 5.859, 5.262], [5.155, 7.275, 5.784], [0.322, 10.137, 7.278], [7.746, 7.9, 13.862], [3.76, 0.308, 12.902], [6.736, 7.377, 5.4], [3.909, 3.379, 16.132], [4.384, 8.617, 5.363], [4.37, 9.854, 7.909], [7.532, 5.865, 18.007], [9.769, 3.56, 10.534], [3.205, 4.053, 11.926], [8.979, 3.137, 5.938], [1.872, 0.063, 11.26], [10.008, 3.449, 8.973], [2.325, 3.924, 19.01], [7.196, 4.418, 10.963], [3.898, 2.109, 22.355], [3.606, 8.235, 18.585], [9.141, 0.698, 21.87], [3.9, 0.736, 23.83], [2.151, 3.226, 22.053], [10.068, 10.002, 15.867], [0.399, 2.112, 22.35], [7.39, 1.777, 20.232], [5.629, 0.74, 19.705], [7.639, 8.216, 16.323], [5.647, 0.698, 21.869], [3.896, 5.996, 23.8], [8.983, 5.94, 15.638], [1.877, 1.937, 17.605], [3.99, 8.222, 16.557], [2.153, 8.483, 22.041], [5.885, 5.812, 19.67], [7.56, 3.228, 16.596], [7.399, 3.557, 23.874], [0.242, 4.602, 20.142], [3.895, 3.554, 23.875], [0.402, 7.366, 22.321], [5.647, 4.704, 23.439], [9.147, 3.224, 22.058], [5.675, 7.555, 18.508], [3.904, 8.792, 23.859], [9.152, -0.558, 23.447], [8.29, 9.772, 15.193], [5.646, 3.224, 22.063], [0.401, 3.557, 23.868], [7.401, 7.363, 22.326], [1.982, 5.664, 19.831], [0.398, 5.996, 23.793], [5.644, 5.951, 21.847], [4.87, 4.549, 18.631], [9.001, 5.57, 19.718], [5.656, 8.481, 22.044], [2.151, 5.956, 21.843], [10.625, 3.847, 13.278], [9.793, 2.176, 15.146], [7.396, 0.738, 23.831], [0.403, 8.794, 23.859], [0.401, 0.738, 23.82], [8.995, 0.764, 19.676], [3.903, 7.364, 22.323], [7.396, 5.997, 23.802], [0.379, 6.113, 16.682], [0.483, 7.231, 20.197], [7.429, 4.576, 20.136], [4.147, 2.072, 20.064], [9.143, 5.953, 21.844], [7.405, 8.793, 23.865], [5.515, 1.676, 17.819], [9.77, 7.362, 18.038], [10.6, 1.887, 20.165], [2.15, 4.704, 23.432], [3.755, 6.856, 20.104], [7.396, 2.11, 22.356], [1.889, 6.466, 18.002], [7.562, 8.236, 18.357], [9.148, 4.704, 23.434], [2.47, -0.253, 15.787], [9.648, 9.41, 19.378], [5.654, -0.558, 23.448], [2.154, 0.7, 21.868], [0.497, 3.093, 18.674], [9.151, 8.481, 22.042], [2.154, -0.558, 23.445], [7.576, 0.881, 16.122], [3.882, 2.903, 18.23], [0.843, 1.002, 16.17], [6.599, 5.735, 15.566], [7.234, -0.398, 18.89], [3.154, 4.295, 13.541], [9.842, 4.596, 17.792], [1.887, 4.791, 11.246], [4.33, 9.784, 19.386], [9.673, 1.675, 17.688], [6.131, 1.248, 12.867], [7.661, 7.212, 20.15], [1.469, 4.619, 15.829], [3.65, 9.203, 15.274], [7.692, 7.024, 15.191], [1.11, 6.506, 13.071], [8.662, 4.488, 11.026], [0.46, 5.178, 12.196], [2.634, 3.618, 15.078], [1.902, 2.123, 14.793], [6.621, 1.895, 16.807], [8.721, 2.042, 16.38], [9.538, 5.758, 11.582], [5.201, 10.007, 14.824], [7.74, 5.015, 16.512], [1.653, 8.986, 18.52]]}, "run_times": ["melt and quench of 2 cells with the learned potential PET-MAD, 64 runs (166 atoms): 1,975 to 5,824 s each on 4 vCPUs (AMD EPYC, Intel Xeon).", "r²SCAN relaxation, 127 runs (166 atoms): 112 to 1,187 s each on 16 vCPUs (AMD EPYC, Intel Xeon).", "HSE06 single point, 4 runs (166 atoms): 580 to 856 s each on 16 vCPUs (AMD EPYC, Intel Xeon)."]}